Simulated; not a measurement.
{"formula": "Al2O3", "crystal": "Al2O3", "space_group": "R-3c", "property": "how much a point defect lowers the lattice thermal conductivity", "of": {"defect": "Se on O's site", "site": "18e (0.3063, 0, 0.25)", "charge": 0, "unpaired_electrons": 0, "guest's_distance_from_that_site_in_r²SCAN_Å": 0.16, "masses_amu": {"Se": 79.0, "O": 16.0}, "1e20_per_cm3_as_percent_of_the_atoms": 0.085}, "series": ["Defects on O's site in Al2O3, at a charge of 0, as scatterers of heat", "Se on O's site in Al2O3, at each charge, as a scatterer of heat", "Se on O's site in different crystals, at a charge of 0, as a scatterer of heat"], "method": {"programs": "VASP 6.6.1 for the forces, phono3py 4.13 for three-phonon scattering and the Boltzmann equation, FourPhonon 1.3 for four-phonon scattering, and our own scripts for the sum over the three lowest branches, isotope scattering (by Tamura's formula), relaxations, force constants and T-matrix", "steps": ["The defect's spin and starting structure were taken from a separate search of ours in VASP, among several structures. By that search's energies in r²SCAN, set against HSE06's band edges, this is its stable charge for Fermi levels from 2.54 to 8.11 eV above the valence-band top, in a gap of 8.11 eV.", "It was relaxed in r²SCAN in supercells of 80 and 160 sites, and from r²SCAN's structure in HSE06 and in PBEsol in 80, each at that method's own lattice constants. Its distances and stretching constants are given for the large supercell in r²SCAN, and for the small one in the other two.", "In each of those, force constants were calculated for the guest and its first neighbours, and for any far-moved or spin-bearing atoms and their neighbours, by moves of ±0.02 Å, with symmetry used for equivalent atoms. In r²SCAN's small supercell that was done for the nearest 19 atoms, out to about the second neighbours, and every method takes the outer ones' part from there. HSE06 and PBEsol take the change from the small supercell to the large one from r²SCAN. Further out, to about 8 Å, the change in the force constants comes from the defect's strain and the pure crystal's third-order constants.", "Each phonon's rate of scattering is the T-matrix's, which holds to all orders for one defect in an endless crystal (after Mingo and others, 2010). It's averaged over the defect's orientations, multiplied by the concentration, and added to the phonon's other rates. A rate that is given for a frequency is a weighted mean over the phonons within about 12% of it, each scaled to it as the fourth power (or within about 20% and as the square, for the pure crystal's). So near a sharp resonance it can be far from the rate at that very frequency. Mass and bonds interfere, so their separate parts don't add up to the whole. A resonance here is a frequency at which one scattering channel's phase shift rises through an odd multiple of π/2, where that channel scatters as strongly as it can. It may be sharp or very broad, and is counted only if the shift goes on by at least 0.1π before it falls back. The shifts are found with the crystal's spectrum smoothed over about 0.2% of its highest frequency, so a resonance that needs a sharper feature of that spectrum, such as a flat band's edge, isn't counted. In 200 tests on coarser grids of frequencies and wavevectors, 96% gave the same result within 3%. In the others the lowest resonance moved by up to 60%, or was found on only one grid.", "The pure crystal was relaxed in each method, at 0 K and with no thermal expansion. HSE06's was relaxed in r²SCAN with the hybrid's change in the forces and stress added, as found in a supercell of 80 atoms.", "Its harmonic force constants come from moving each atom by ±0.02 Å, in r²SCAN in a supercell of 160 atoms. HSE06's and PBEsol's are those, plus the method's own difference from r²SCAN in 80 atoms. Each supercell has one k-point, away from Γ, and a cutoff of 420 eV. The dipoles' long-range part has VASP's Born charges in PBEsol, and the electronic permittivity in r²SCAN from our DFT code. It's multiplied by 1.01 in HSE06 and 0.92 in PBEsol, as fitted to their distant force constants.", "Its third- and fourth-order constants were fitted to the forces in small, randomly shaken supercells, in r²SCAN and in PBEsol. HSE06 has no fit of its own. It takes r²SCAN's, with the third order multiplied by 0.99, the ratio of the two methods' cubic forces in one shaken supercell.", "The conductivity is the lattice's alone, with three-phonon, four-phonon and natural isotope scattering, and is a mean over directions unless one is named. Relaxation times were summed over a mesh of 2,535 wavevectors, except in the three lowest branches, which our own script summed over 6,000 distinct ones that crowd towards Γ. There the three- and four-phonon rates are interpolated, with the three-phonon ones near Γ calculated on meshes two and four times as fine. For longer waves than were calculated, both are taken to fall as the square of the frequency. What the full solution of the Boltzmann equation adds to the relaxation times' result was taken from a mesh of 441 wavevectors, and the tunnelling between branches was added."], "known_error": "This method missed our pass mark against measurements at 300 K. For 11 impurities that give few free carriers, r²SCAN's added thermal resistivity is typically off by a factor of 1.6, either way, where the mark was 1.5. The worst three are off by 2.5 to 3, and the conductivity itself typically by 22%. Of 21 pairs of their samples that differ clearly, 15 are in the right order. A twelfth impurity gave no result. No oxide is in that check. The change in the force constants is cut off beyond the nearest atoms, in every method alike. Against r²SCAN's own forces for a frozen sound wave, on ten dopants, that put the bonds' part of the scattering off by about 10% in the middle of the acoustic band, and by a typical factor of 1.5 (2.7 at worst) at the lowest frequencies tested, either way. Against published calculations of 12 defects, r²SCAN's added resistivity is within 40% for nine. For three shallow dopants it's about two to four times smaller than theirs, which we haven't explained."}, "results": {"r²SCAN": {"mean_conductivity_at_300_K_W_per_m_K": {"pure": 38.8, "1e17 per cm³": 38.8, "1e18 per cm³": 38.6, "1e19 per cm³": 36.8, "1e20 per cm³": 27.7, "1e21 per cm³": 13.8}, "defects_per_cm3_that_lower_it_by": {"a tenth": 2.2e+19, "half": 3.6e+20}, "with_1e20_defects_per_cm3": {"fall_at_300_K_percent": 29, "added_thermal_resistivity_at_300_K_m_K_per_kW": 10, "conductivity_at_300_K_with_part_of_the_scattering_W_per_m_K": {"the change of mass alone": 32.1, "the change of the bonds alone": 30.6}, "other_conductivities_W_per_m_K": {"across c, at 300 K": {"pure": 38.9, "with_defects": 28.0}, "along c, at 300 K": {"pure": 38.7, "with_defects": 27.0}, "at 200 K": {"pure": 76.0, "with_defects": 44.7}, "at 400 K": {"pure": 26.5, "with_defects": 20.8}, "at 600 K": {"pure": 16.7, "with_defects": 14.4}, "with boundaries that limit free paths to 20 nm, at 300 K": {"pure": 13.3, "with_defects": 10.4}, "with boundaries that limit free paths to 100 nm, at 300 K": {"pure": 22.5, "with_defects": 15.7}, "with boundaries that limit free paths to 1000 nm, at 300 K": {"pure": 32.2, "with_defects": 21.9}}, "below_which_half_of_the_heat_is_carried_by_relaxation_times_at_300_K": {"frequency_THz": {"pure": 5.1}, "free_path_nm": {"pure": 53}}, "mean_scattering_rates_of_phonons_at_300_K_per_ns": {"2 THz": {"by_the_defects": 1.3, "by_their_mass_alone": 0.46, "by_their_bonds_alone": 0.76, "in_the_pure_crystal": 33}, "3 THz": {"by_the_defects": 11, "by_their_mass_alone": 3.2, "by_their_bonds_alone": 4.5, "in_the_pure_crystal": 75}, "4 THz": {"by_the_defects": 170, "by_their_mass_alone": 18, "by_their_bonds_alone": 19, "in_the_pure_crystal": 130}, "6 THz": {"by_the_defects": 260, "by_their_mass_alone": 140, "by_their_bonds_alone": 210, "in_the_pure_crystal": 260}, "8 THz": {"by_the_defects": 190, "by_their_mass_alone": 71, "by_their_bonds_alone": 180, "in_the_pure_crystal": 360}, "12 THz": {"by_the_defects": 200, "by_their_mass_alone": 30, "by_their_bonds_alone": 200, "in_the_pure_crystal": 350}}}, "lowest_resonance": {"frequency_THz": 4.1}, "the_guest's_neighbours": [{"to": "2 Al", "distance_Å": 2.14, "stretching_constant_eV_per_Å2": 18.3}, {"to": "2 Al", "distance_Å": 2.24, "stretching_constant_eV_per_Å2": 12.3}], "O's_neighbours_in_the_pure_crystal": [{"to": "2 Al", "distance_Å": 1.85, "stretching_constant_eV_per_Å2": 6.7}, {"to": "2 Al", "distance_Å": 1.97, "stretching_constant_eV_per_Å2": 1.5}], "principal_stiffnesses_against_moving_that_atom_alone_eV_per_Å2": {"Se": [13.5, 32.2, 44.2], "O in the pure crystal": [12.8, 19.9, 25.5]}}, "HSE06": {"mean_conductivity_at_300_K_W_per_m_K": {"pure": 36.7, "1e17 per cm³": 36.7, "1e18 per cm³": 36.5, "1e19 per cm³": 34.9, "1e20 per cm³": 26.4, "1e21 per cm³": 13.2}, "defects_per_cm3_that_lower_it_by": {"a tenth": 2.3e+19, "half": 3.8e+20}, "with_1e20_defects_per_cm3": {"fall_at_300_K_percent": 28, "added_thermal_resistivity_at_300_K_m_K_per_kW": 11, "conductivity_at_300_K_with_part_of_the_scattering_W_per_m_K": {"the change of mass alone": 30.6, "the change of the bonds alone": 29.1}, "other_conductivities_W_per_m_K": {"across c, at 300 K": {"pure": 36.7, "with_defects": 26.7}, "along c, at 300 K": {"pure": 36.6, "with_defects": 25.9}, "at 200 K": {"pure": 71.3, "with_defects": 42.5}, "at 400 K": {"pure": 25.2, "with_defects": 19.9}, "at 600 K": {"pure": 15.9, "with_defects": 13.8}, "with boundaries that limit free paths to 20 nm, at 300 K": {"pure": 12.9, "with_defects": 10.1}, "with boundaries that limit free paths to 100 nm, at 300 K": {"pure": 21.5, "with_defects": 15.2}, "with boundaries that limit free paths to 1000 nm, at 300 K": {"pure": 30.5, "with_defects": 21.0}}, "below_which_half_of_the_heat_is_carried_by_relaxation_times_at_300_K": {"frequency_THz": {"pure": 5.1}, "free_path_nm": {"pure": 51}}, "mean_scattering_rates_of_phonons_at_300_K_per_ns": {"2 THz": {"by_the_defects": 1.4, "by_their_mass_alone": 0.47, "by_their_bonds_alone": 0.85, "in_the_pure_crystal": 35}, "3 THz": {"by_the_defects": 12, "by_their_mass_alone": 3.3, "by_their_bonds_alone": 5.0, "in_the_pure_crystal": 80}, "4 THz": {"by_the_defects": 180, "by_their_mass_alone": 19, "by_their_bonds_alone": 21, "in_the_pure_crystal": 140}, "6 THz": {"by_the_defects": 250, "by_their_mass_alone": 140, "by_their_bonds_alone": 210, "in_the_pure_crystal": 280}, "8 THz": {"by_the_defects": 180, "by_their_mass_alone": 68, "by_their_bonds_alone": 180, "in_the_pure_crystal": 380}, "12 THz": {"by_the_defects": 210, "by_their_mass_alone": 30, "by_their_bonds_alone": 210, "in_the_pure_crystal": 380}}}, "lowest_resonance": {"frequency_THz": 4.0}, "the_guest's_neighbours": [{"to": "2 Al", "distance_Å": 2.14, "stretching_constant_eV_per_Å2": 18.4}, {"to": "2 Al", "distance_Å": 2.23, "stretching_constant_eV_per_Å2": 12.4}], "O's_neighbours_in_the_pure_crystal": [{"to": "2 Al", "distance_Å": 1.85, "stretching_constant_eV_per_Å2": 6.4}, {"to": "2 Al", "distance_Å": 1.97, "stretching_constant_eV_per_Å2": 1.4}], "principal_stiffnesses_against_moving_that_atom_alone_eV_per_Å2": {"Se": [13.3, 31.8, 43.6], "O in the pure crystal": [12.7, 19.8, 25.4]}}, "PBEsol": {"mean_conductivity_at_300_K_W_per_m_K": {"pure": 35.9, "1e17 per cm³": 35.9, "1e18 per cm³": 35.7, "1e19 per cm³": 34.1, "1e20 per cm³": 25.9, "1e21 per cm³": 12.9}, "defects_per_cm3_that_lower_it_by": {"a tenth": 2.3e+19, "half": 3.7e+20}, "with_1e20_defects_per_cm3": {"fall_at_300_K_percent": 28, "added_thermal_resistivity_at_300_K_m_K_per_kW": 11, "conductivity_at_300_K_with_part_of_the_scattering_W_per_m_K": {"the change of mass alone": 29.8, "the change of the bonds alone": 28.8}, "other_conductivities_W_per_m_K": {"across c, at 300 K": {"pure": 36.1, "with_defects": 26.3}, "along c, at 300 K": {"pure": 35.5, "with_defects": 25.1}, "at 200 K": {"pure": 69.5, "with_defects": 41.4}, "at 400 K": {"pure": 24.7, "with_defects": 19.5}, "at 600 K": {"pure": 15.6, "with_defects": 13.4}, "with boundaries that limit free paths to 20 nm, at 300 K": {"pure": 12.7, "with_defects": 10.0}, "with boundaries that limit free paths to 100 nm, at 300 K": {"pure": 21.2, "with_defects": 15.0}, "with boundaries that limit free paths to 1000 nm, at 300 K": {"pure": 29.9, "with_defects": 20.7}}, "below_which_half_of_the_heat_is_carried_by_relaxation_times_at_300_K": {"frequency_THz": {"pure": 5.0}, "free_path_nm": {"pure": 49}}, "mean_scattering_rates_of_phonons_at_300_K_per_ns": {"2 THz": {"by_the_defects": 1.5, "by_their_mass_alone": 0.53, "by_their_bonds_alone": 0.79, "in_the_pure_crystal": 36}, "3 THz": {"by_the_defects": 16, "by_their_mass_alone": 3.8, "by_their_bonds_alone": 4.6, "in_the_pure_crystal": 81}, "4 THz": {"by_the_defects": 160, "by_their_mass_alone": 25, "by_their_bonds_alone": 19, "in_the_pure_crystal": 140}, "6 THz": {"by_the_defects": 230, "by_their_mass_alone": 130, "by_their_bonds_alone": 190, "in_the_pure_crystal": 280}, "8 THz": {"by_the_defects": 170, "by_their_mass_alone": 63, "by_their_bonds_alone": 170, "in_the_pure_crystal": 360}, "12 THz": {"by_the_defects": 200, "by_their_mass_alone": 30, "by_their_bonds_alone": 200, "in_the_pure_crystal": 380}}}, "lowest_resonance": {"frequency_THz": 3.8}, "the_guest's_neighbours": [{"to": "2 Al", "distance_Å": 2.15, "stretching_constant_eV_per_Å2": 17.7}, {"to": "2 Al", "distance_Å": 2.25, "stretching_constant_eV_per_Å2": 11.9}], "O's_neighbours_in_the_pure_crystal": [{"to": "2 Al", "distance_Å": 1.86, "stretching_constant_eV_per_Å2": 6.4}, {"to": "2 Al", "distance_Å": 1.97, "stretching_constant_eV_per_Å2": 1.6}], "principal_stiffnesses_against_moving_that_atom_alone_eV_per_Å2": {"Se": [12.0, 29.8, 41.3], "O in the pure crystal": [11.6, 18.5, 23.9]}}}, "agreement": "At 300 K, 1e20 of these defects per cm³ lower the mean conductivity by 29% in r²SCAN, 28% in HSE06 and 28% in PBEsol. So the methods agree closely on the added resistivity, whose largest value is 1.04 times the smallest. Beside that of the O that it replaces, the guest's mean stiffness is 55% higher in r²SCAN, 53% higher in HSE06 and 54% higher in PBEsol. In every method the changes of mass and of the bonds scatter about equally. The lowest resonance is at 4.1 THz in r²SCAN, 4.0 THz in HSE06 and 3.8 THz in PBEsol.", "structure": {"host": {"cell_in_Å": {"r²SCAN": {"a": 4.754, "c": 12.98}, "HSE06": {"a": 4.751, "c": 12.973}, "PBEsol": {"a": 4.773, "c": 13.008}}, "sites_in_r²SCAN": [["Al", "12c", 0.0, 0.0, 0.1482], ["O", "18e", 0.3063, 0.0, 0.25]], "starting_structure": "a measured one from the Crystallography Open Database"}, "the_guest's_place_in_r²SCAN_as_fractions_of_the_cell": [0.339, 0.0, 0.25], "nearby_atoms_in_r²SCAN_in_Å_from_the_guest_with_x_along_a_and_y_in_the_plane_of_a_and_b": [["Se", 0.0, 0.0, 0.0], ["Al", 0.98, 1.64, -0.98], ["Al", 0.98, -1.64, 0.98], ["Al", -1.7, 0.06, -1.45], ["Al", -1.7, -0.06, 1.45], ["O", -2.41, 1.29, -0.02], ["O", -2.41, -1.29, 0.02], ["O", 1.58, 0.18, -2.25], ["O", 1.58, -0.18, 2.25], ["O", -0.69, 1.43, -2.27], ["O", -0.69, -1.43, 2.27], ["O", -0.93, -1.49, -2.22], ["O", -0.93, 1.49, 2.22], ["O", 2.53, -1.31, 0.05], ["O", 2.53, 1.31, -0.05], ["O", 0.05, 2.94, -0.04], ["O", 0.05, -2.94, 0.04]]}, "notes": {"on all the methods": ["These values are for this defect alone, spread at random, with no clusters or precipitates. The higher concentrations may be far more than the crystal can dissolve.", "Spin–orbit coupling is left out.", "In r²SCAN, the added resistivity at 1e20 per cm³ changes by 0.33% without the finest mesh of wavevectors, by relaxation times, and by 0.66% if the second neighbours' own force constants come from the strain alone.", "One of the pure crystal's shear moduli can be found from its long waves in two ways, which elasticity requires to agree. As speeds of sound, they differ by 7% in r²SCAN, probably from errors in the supercell's most distant force constants. ", "The pure crystal's own force constants and scattering rates were calculated once beforehand, in 304 core-hours, which the runs below leave out."]}, "run_times": ["r²SCAN relaxation in VASP, 2 runs (80 to 160 atoms): 389 to 1,087 s each on 16 vCPUs (AMD EPYC, Intel Xeon).", "r²SCAN force constants in VASP, 6 runs (80 to 160 atoms): 493 to 3,239 s each on 16 vCPUs (AMD EPYC, Intel Xeon).", "the change in the force constants, and the supercell's stability, 4 runs: 1 to 2 s each on 4 vCPUs (AMD EPYC, Intel Xeon).", "the T-matrix, and the Boltzmann equation in phono3py, 3 runs: 188 to 296 s each on 16 vCPUs (AMD EPYC, Intel Xeon).", "the scattering's phase shifts, for any resonances, 3 runs: 56 to 86 s each on 16 vCPUs (AMD EPYC, Intel Xeon).", "HSE06 relaxation in VASP (80 atoms): 381 s on 16 vCPUs (Intel Xeon).", "HSE06 force constants in VASP, 3 runs (80 atoms): 2,311 to 3,564 s each on 16 vCPUs (AMD EPYC, Intel Xeon).", "PBEsol relaxation in VASP (80 atoms): 114 s on 16 vCPUs (AMD EPYC).", "PBEsol force constants in VASP (80 atoms): 659 s on 16 vCPUs (Intel Xeon)."]}